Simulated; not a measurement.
{"step": "H in the O vacancy → the vacancy + H on a nearby anion, in a cell of charge +1", "site": "a vacancy of O", "place": "0.8 Å into the amorphous InGa₃Zn₂O₈ from interface 2, amorphous InGa₃Zn₂O₈ over amorphous Al₂O₃", "stack": "amorphous Al₂O₃ on amorphous InGa₃Zn₂O₈", "series": ["the reactions of one O vacancy (at O135, a vacancy of O) in a stack of amorphous Al₂O₃ on amorphous InGa₃Zn₂O₈, by the reagent", "the step H in the O vacancy → the vacancy + H on a nearby anion, in a cell of charge +1, at the O vacancy of amorphous InGa₃Zn₂O₈ in a stack of amorphous Al₂O₃ on amorphous InGa₃Zn₂O₈, by its depth at interface 2, amorphous InGa₃Zn₂O₈ over amorphous Al₂O₃", "H in the O vacancy → the vacancy + H on a nearby anion, in a cell of charge +1, at the vacancy that O135 leaves in a stack of amorphous Al₂O₃ on amorphous InGa₃Zn₂O₈, and in stacks made from the same glass, by the channel's share of In among In and Ga"], "model": "The clean cell has 270 atoms and is 11.0 × 11.0 Å in the plane. It repeats 14 Å of amorphous InGa₃Zn₂O₈ and 11 Å of amorphous Al₂O₃, with no vacuum. The periodic stack has 14 Å of amorphous InGa₃Zn₂O₈ and 11 Å of amorphous Al₂O₃, with two abrupt interfaces and no hydrogen. Both glasses were melted and quenched together, with walls to keep their cations from mixing, on the learned potential NEP89, and then annealed on the learned potential PET-MAD, while a restraint kept the layers from polarising along the normal. This one was chosen from 8 that r²SCAN relaxed, by their energies, gaps, built-in fields and odd coordinations. It was quenched as InGaZnO₄, and Ga then replaced half of the In, evenly in depth and on the sites with fewer neighbours. r²SCAN aged it by keeping whichever of 1022 local disturbances lowered it, and relaxed its atoms and its period at a fixed area. The glass rearranged on that replacement, with atoms moving by up to 2.2 Å, so a site may have other neighbours than in the InGaZnO₄ stack. It is one model of many possible local structures.", "method": "Plane-wave PAW DFT in our DFT code, with waves that fade out about a cutoff of 510 eV and end at 561, the one k-point (¼, ¼, ¼) and 0.01 eV of Gaussian smearing. A model of springs sketched routes for this step, with its possible partners and the sides from which they meet. A learned potential followed those, and proposed 4 routes. The meta-GGA r²SCAN took a single point at each one's top, and relaxed the ends of each, with all atoms free in a fixed lattice. It ran a climbing-image nudged elastic band of five inner images on 1 of them. That path dipped under an end, so it was run again from the dip. The screened hybrid HSE06 then relaxed that route's ends and band again. The values in the double range-separated hybrid HISS are single points on HSE06's structures. A charge's periodic images are removed by this study's own solution of Komsa and Pasquarello's model for layered dielectrics. A band edge is the bulk's in the same functional, lined up by the potential in its layer. Every functional's start, top and end were solved with a search for lower electronic states. This is one step at one site of one model, and another mechanism can be lower. The energies have no vibrations, tunnelling or temperature.", "known_errors": "Against 10 measured activation energies of H₂'s reaction with dangling bonds and of the H's loss, with zero-point terms, HSE06 was 0.35 eV off on average (16% of their size). That missed our marks, but beat predicting no change between like cases. The others' mean misses were: HISS 0.36 eV (17%), r²SCAN 0.39 eV (18%). At the Si and Ge of a channel, its barriers counted from H₂ in the gas were on average 0.33 eV too low (21%), and its energies to free an H atom 0.48 eV too high (18%). Some of the measured barriers count from H₂ dissolved in the oxide, which could move that first error by 0.1 eV (6%) either way. Those are all in Si, SiGe, SiC or SiO₂, and no other material's, passivant's or step's energy was checked. In 162 cases drawn at random, a wider search from another seed found a top over 0.1 eV lower in r²SCAN for 11, by up to 1.05 eV (65% of its barrier). In 124 cases, VASP's r²SCAN barrier on the same structures differed by 0.01 eV on average (0.9%).", "notes": ["The two paths differ in whether In27–O252 changes, so some of the functionals' spread may come from that."], "conventions": "The reaction energy is the end's less the start's. Each is this route's own local minimum, with the reactants or the products side by side, and their lowest form can lie well under it. Atoms keep their numbers in the clean stack, but for added ones and the site's own H, which follow those, and z runs across the layers. Each near atom is given in one periodic image, so a bond may cross the cell's edge. An IAO charge is an atom's charge in our DFT code's intrinsic atomic orbitals. This thin cell's gap is wider than the bulk's, so it can hold a carrier on atoms that it would leave in a thick layer.", "bonds_in_HSE06": {"broken": ["Ga5–O96", "In27–O252", "O82–Al149", "Al181–H271"], "formed": ["Ga5–Al181", "O73–H271", "O82–Al176"]}, "barrier_eV": {"HSE06": 1.92, "HISS": 2.19, "r²SCAN": 1.87}, "reverse_barrier_eV": {"HSE06": 0.95, "HISS": 1.06, "r²SCAN": 0.83}, "reaction_energy_eV": {"HSE06": 0.97, "HISS": 1.13, "r²SCAN": 1.04}, "agreement_of_the_functionals": {"spread_of_the_barrier": "0.32 eV, or 17% of HSE06's barrier", "all_give_the_reaction_energy_one_sign": true}, "paths": {"HSE06": {"distance_along_it_angstrom": [0.0, 0.71, 1.48, 2.31, 3.08, 4.01, 4.77], "uncorrected_energy_eV": [0.0, 0.02, 0.51, 1.93, 1.59, 1.1, 0.98], "lengths_angstrom": {"Ga5–O96": [1.93, 1.96, 1.96, 2.02, 2.1, 2.39, 2.84], "Ga5–Al181": [3.69, 3.55, 3.5, 3.4, 3.18, 2.87, 2.68], "Ga5–H271": [2.37, 2.09, 1.77, 1.9, 2.14, 2.59, 2.76], "In27–O252": [2.42, 2.44, 2.45, 2.47, 2.52, 2.61, 2.77], "Ga32–H271": [2.85, 2.93, 2.82, 2.84, 2.85, 3.15, 3.38], "O73–H271": [2.67, 2.59, 2.18, 1.25, 0.98, 0.97, 0.97], "O82–Al149": [2.2, 2.55, 2.6, 2.61, 2.61, 2.6, 2.59], "O82–Al176": [2.47, 2.16, 2.11, 2.11, 2.11, 2.11, 2.11], "Al181–H271": [1.64, 1.66, 1.82, 2.08, 2.63, 3.37, 3.59], "O257–H271": [2.93, 2.83, 2.6, 2.59, 2.36, 2.32, 2.48]}}, "r²SCAN": {"distance_along_it_angstrom": [0.0, 0.66, 1.4, 2.21, 3.11, 3.91, 4.65], "uncorrected_energy_eV": [0.0, 0.04, 0.57, 1.88, 1.55, 1.15, 1.05], "lengths_angstrom": {"Ga5–O96": [1.94, 1.97, 1.96, 2.02, 2.1, 2.34, 2.8], "Ga5–Al181": [3.66, 3.52, 3.5, 3.4, 3.18, 2.91, 2.68], "Ga5–H271": [2.31, 2.01, 1.76, 1.89, 2.19, 2.61, 2.75], "Ga32–H271": [2.86, 2.91, 2.8, 2.85, 2.88, 3.17, 3.38], "O73–H271": [2.68, 2.57, 2.15, 1.25, 0.98, 0.98, 0.98], "O82–Al149": [2.14, 2.43, 2.57, 2.58, 2.58, 2.55, 2.57], "O82–Al176": [2.53, 2.27, 2.15, 2.14, 2.14, 2.16, 2.14], "Al181–H271": [1.64, 1.68, 1.84, 2.12, 2.81, 3.42, 3.6], "O257–H271": [2.91, 2.78, 2.6, 2.61, 2.35, 2.37, 2.5]}}}, "hydrogen's_vibrations_in_r²SCAN": {"moving_atoms_with_all_others_held": ["H271"], "harmonic_modes_per_cm": {"start": [667, 781, 1678], "top": ["1046i", 1165, 1234], "end": [630, 1047, 3415]}, "zero_point_energy_to_add_eV": {"barrier": {"H": -0.045, "D": -0.032}, "reverse_barrier": {"H": -0.167, "D": -0.118}, "reaction_energy": {"H": 0.122, "D": 0.086}}}, "rates": {"about": "Estimates as (kT/h) exp(−barrier/kT), with any zero-point term above, and with no entropy or tunnelling. They are for atoms that already lie as at that end, so the supply of a reactant isn't in them. A barrier under 0.15 eV has none, nor has a path with no top between its ends, or an end that is held or that lies over a dip. The isotope ratio is from the harmonic partition functions of the modes above. An error of 0.1 eV is a factor of 18 at 125 °C, and of 6 at 400 °C.", "forward at 125 °C": {"log10_per_second": {"HSE06": -10.8, "HISS": -14.2, "r²SCAN": -10.2}, "spread_in_decades": 4.0, "rate_over_that_with_D_for_every_moving_H": 1.7}, "forward at 400 °C": {"log10_per_second": {"HSE06": -0.9, "HISS": -2.9, "r²SCAN": -0.5}, "spread_in_decades": 2.4, "rate_over_that_with_D_for_every_moving_H": 1.5}, "reverse at 125 °C": {"log10_per_second": {"HSE06": 3.0, "HISS": 1.6, "r²SCAN": 4.5}, "spread_in_decades": 2.9, "rate_over_that_with_D_for_every_moving_H": 4.6}, "reverse at 400 °C": {"log10_per_second": {"HSE06": 7.3, "HISS": 6.5, "r²SCAN": 8.2}, "spread_in_decades": 1.7, "rate_over_that_with_D_for_every_moving_H": 2.6}}, "electrons_in_HSE06": {"gap of amorphous InGa₃Zn₂O₈, eV": 2.86, "start": {"iao_charges": {"H271": -0.26, "Al181": 1.18, "Ga5": 1.11, "Ga32": 1.14, "O257": -0.78}}, "top": {"iao_charges": {"H271": 0.14, "Al181": 1.17, "Ga5": 0.76, "Ga32": 1.1, "O257": -0.8}, "localised orbitals over the valence edge of amorphous InGa₃Zn₂O₈": [{"eV": 1.37, "spin": "both", "filling": 1.0, "largest_shares": {"H271": 0.24, "O73": 0.17, "Ga5": 0.13, "Al181": 0.1}}]}, "end": {"iao_charges": {"H271": 0.41, "Al181": 1.05, "Ga5": 0.65, "Ga32": 1.1, "O257": -0.8}, "localised orbitals over the valence edge of amorphous InGa₃Zn₂O₈": [{"eV": 0.75, "spin": "both", "filling": 1.0, "largest_shares": {"Ga5": 0.3, "Al181": 0.21, "O121": 0.06, "O257": 0.06}}]}}, "ends_in_HSE06": {"start": [{"atom": "H271", "bonds_angstrom": {"Al181": 1.636}}, {"atom": "Al181", "bonds_angstrom": {"H271": 1.636, "O114": 1.754, "O208": 1.772, "O194": 1.779}, "bond_angles_degrees": [102.1, 105.0, 106.3, 107.1, 117.6, 119.3]}, {"atom": "Ga5", "bonds_angstrom": {"O257": 1.849, "O121": 1.884, "O89": 1.921, "O96": 1.932}, "bond_angles_degrees": [78.2, 96.4, 97.2, 114.0, 126.6, 134.5]}, {"atom": "Ga32", "bonds_angstrom": {"O80": 1.851, "O256": 1.86, "O257": 1.87, "O209": 1.873}, "bond_angles_degrees": [81.5, 98.3, 105.5, 113.7, 119.3, 139.0]}, {"atom": "O257", "bonds_angstrom": {"Ga5": 1.849, "Ga32": 1.87, "In27": 2.126}, "bond_angles_degrees": [108.8, 122.8, 125.4]}], "end": [{"atom": "H271", "bonds_angstrom": {"O73": 0.972}}, {"atom": "Al181", "bonds_angstrom": {"O114": 1.738, "O194": 1.797, "O208": 1.805, "Ga5": 2.676}, "bond_angles_degrees": [89.6, 101.7, 103.9, 111.9, 112.7, 135.2]}, {"atom": "Ga5", "bonds_angstrom": {"O121": 1.902, "O257": 1.928, "O89": 2.23, "Al181": 2.676}, "bond_angles_degrees": [94.2, 95.2, 110.7, 116.9, 119.0, 122.3]}, {"atom": "Ga32", "bonds_angstrom": {"O80": 1.828, "O257": 1.867, "O256": 1.87, "O209": 1.895}, "bond_angles_degrees": [82.5, 97.4, 105.7, 110.4, 118.6, 143.9]}, {"atom": "O257", "bonds_angstrom": {"Ga32": 1.867, "Ga5": 1.928, "In27": 2.103}, "bond_angles_degrees": [105.0, 124.1, 130.0]}]}, "near_atoms_in_HSE06_angstrom": {"start": {"H271": [0.6, 0.74, 1.18], "O73": [-0.29, -0.09, -1.2], "Ga5": [0.05, -1.56, 1.32], "Al181": [1.3, 1.66, 0.02], "Al160": [1.24, -0.79, -1.47], "Al166": [-1.16, 1.37, -1.42], "O194": [2.28, 0.55, -0.97], "O89": [1.28, -1.98, -0.09], "O257": [-1.72, -1.04, 1.39], "O208": [0.01, 2.6, -0.75], "Ga32": [-2.24, 0.76, 1.42], "O209": [-2.51, 1.49, -0.28], "O118": [-1.3, -3.06, -0.52], "O121": [0.5, -1.02, 3.07], "O96": [0.32, -3.46, 1.58], "O256": [-1.48, 1.23, 3.05], "O114": [2.48, 2.85, 0.53], "Al143": [0.34, -4.03, -0.22], "Ga34": [0.16, 0.74, 3.74], "O67": [1.79, 1.42, 3.47], "In27": [-2.94, -2.67, 0.78], "O255": [-0.96, -1.88, -3.49], "Al191": [-1.21, -3.15, -2.29], "Zn48": [2.85, -0.16, 3.14], "O80": [-4.04, 1.17, 1.58], "O69": [-4.46, -1.39, 0.03], "O109": [-2.19, 3.56, 2.11], "Al148": [-4.35, 1.87, -0.19], "Zn58": [-0.64, -1.97, 4.31], "O252": [-4.88, -3.94, 0.11], "Al176": [-4.14, -2.21, -6.63], "O82": [-4.57, -2.26, -9.06], "Al149": [-5.28, -2.49, -11.13]}, "top, those over 0.1 Å from the start": {"H271": [0.0, 0.0, 0.0], "Ga5": [0.14, -1.26, 1.42], "Al160": [1.29, -0.86, -1.55], "O89": [1.31, -2.14, -0.31], "O257": [-1.78, -1.07, 1.55], "Ga32": [-2.3, 0.72, 1.5], "O121": [0.49, -0.92, 3.25], "O96": [0.38, -3.26, 1.59], "Al143": [0.37, -3.89, -0.23], "Ga34": [0.12, 0.85, 3.85], "O67": [1.68, 1.51, 3.25], "Zn48": [2.74, -0.13, 3.1], "Al176": [-4.15, -2.22, -6.75], "O82": [-4.52, -2.28, -8.82], "Al149": [-5.36, -2.5, -11.28]}, "end, those over 0.1 Å from the start": {"H271": [-0.99, -0.84, -1.12], "O73": [-0.37, -0.15, -1.41], "Ga5": [0.33, -0.61, 1.29], "Al181": [1.32, 1.6, 0.14], "Al160": [1.32, -0.84, -1.53], "Al166": [-1.16, 1.53, -1.45], "O257": [-1.58, -0.81, 1.29], "Ga32": [-2.25, 0.93, 1.47], "O118": [-1.32, -2.91, -0.63], "O121": [0.53, -0.84, 3.17], "O256": [-1.47, 1.32, 3.12], "Al143": [0.34, -3.87, -0.17], "Ga34": [0.18, 0.89, 3.93], "In27": [-2.77, -2.48, 0.83], "Al191": [-1.22, -3.23, -2.36], "Zn58": [-0.63, -1.96, 4.18], "Al176": [-4.17, -2.22, -6.75], "O82": [-4.54, -2.28, -8.82], "Al149": [-5.36, -2.5, -11.27]}}, "run_times": ["r²SCAN relaxation in our DFT code (270 atoms): 85 s on 16 vCPUs (AMD EPYC).", "r²SCAN single point with a search for lower states in our DFT code, 4 runs (270 atoms): 137 to 190 s each on 16 vCPUs (AMD EPYC).", "sketches of the reaction's routes from a model of springs: 5 s on 2 vCPUs (AMD EPYC).", "searches for saddles and their ends with a learned potential, and not DFT (270 atoms): 53 s on one shared H100.", "r²SCAN single point in our DFT code, 4 runs (270 atoms): 57 to 96 s each on 16 vCPUs (AMD EPYC).", "r²SCAN relaxation of a reaction's end in our DFT code, 10 runs (270 atoms): 73 to 257 s each on 16 vCPUs (AMD EPYC).", "r²SCAN elastic band in our DFT code, 2 runs (270 atoms): 1,259 to 3,075 s each on 16 vCPUs (Intel Xeon).", "HSE06 relaxation in our DFT code (270 atoms): 25 s on one H200.", "HSE06 single point with a search for lower states in our DFT code (270 atoms): 588 s on 32 vCPUs (AMD EPYC).", "HSE06 relaxation of a reaction's end in our DFT code, 2 runs (270 atoms): 18 to 21 s each on one H200.", "HSE06 elastic band in our DFT code (270 atoms): 108 s on one H100.", "HSE06 single point with a search for lower states in our DFT code, 3 runs (270 atoms): 35 to 42 s each on one H200.", "HISS single point with a search for lower states in our DFT code, 2 runs (270 atoms): 52 to 64 s each on one H200.", "HISS single point with a search for lower states in our DFT code (270 atoms): 559 s on 32 vCPUs (AMD EPYC).", "HISS single point with a search for lower states in our DFT code (270 atoms): 62 s on one H100.", "r²SCAN displacements of hydrogen in our DFT code, 3 runs (270 atoms): 202 to 276 s each on 16 vCPUs (AMD EPYC)."]}